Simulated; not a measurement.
{"series": "Guests put into the same voids of amorphous W₄N, in which only the guest changes", "guest": "Nb", "host": "amorphous W₄N", "what": "One extra Nb atom, put in turn into each cell's roomiest void and the roomiest that lies 4.5 Å or more from that, and the lowest way that was found out of the place in which it comes to rest. That can be the site of a host atom, which it has pushed away. These are single hops, often uphill or with neighbours moving too, and not a path across the film.", "method": "Plane-wave PAW DFT in our DFT code, in neutral cells at the host's own lattice, with a Gaussian smearing of 0.1 eV and no vibrational terms. r²SCAN relaxed the atoms to about 0.025 eV/Å, and ran climbing-image elastic bands to 0.06, at the one k-point (¼, ¼, ¼) and without the program's default test that a top has only one unstable direction. Its energies are single points with a search for lower electronic states, on a shifted 2×2×2 mesh, with a smooth cutoff centred on 510 eV, and are extrapolated to no smearing. PBEsol and RPBE have the same structures, scaled to the host's volume in that functional, with no relaxation or search of their own, so a very low barrier can come out negative. They start from r²SCAN's state, or for a foreign guest from V to Ni afresh, with a moment on it.", "search": "The learned potential PET-MAD-S 1.6 let the guest fall, up to six times, to any lower state that it found within 2 Å or behind a barrier under 0.3 eV. It then pulled it in up to 16 directions until it rested in a well 2 Å or more away, and relaxed up to six of those paths. r²SCAN ran up to four of the lowest. From r²SCAN's start, another learned potential then made bands to up to 32 points around the guest, and r²SCAN ran up to three of the lowest. Where r²SCAN met a lower start, both searches proposed again from there, for up to six rounds in all. r²SCAN's lowest band from the last start that moves the guest 1.8 Å or more is given, with any that ends in a well preferred. In 3 of the voids a like guest's result pointed to a much lower path or site, so its path, or its whole structure with this guest in its place, was tried too, with more rounds from any lower start. ", "definitions": "The solution energy is the cell's with the guest, less the host's and that of an atom of the guest's element. Where the host relaxed to a lower state once the guest was taken out, that state is the reference (host_settled_by_eV). The barrier is the path's top over its start, and the top over the element is the sum of those two. Any settling of the glass along the path counts in its top and end. Where the guest's resting place includes the chief moves of a still lower state, which the same cell reached once a guest was taken out in another run, that one is the reference (host_settled_in_another_run_by_eV). An element's reference is its crystal, relaxed in each functional: body-centred cubic Nb. A rate is (kT/h) exp(−barrier/kT), with that prefactor assumed, for a guest that is already at the start. It ignores the hop back, and so is no rate of diffusion. Neighbours lie within 0.45 Å of the sum of the two covalent radii. Charges and volumes are Bader's, and are null where the program warned of unstable basins at or beside the guest, and for Be, whose charges proved erratic. Moments are Hirshfeld's, and in a host that is otherwise no magnet a small one on the cell alone may be an artefact. atoms_near lists those within 3.6 Å of the guest, by their x, y and z from it in Å. band is at the one k-point, and gives each image's distance of the guest from its start in Å, and its energy in eV. Of the other bands, an unfinished one was usually stopped as too high, so its top is no saddle, and one to no well ends under 0.05 eV below its top. band's_warnings are the program's own codes. estimated_change_at_a_relaxed_volume_eV comes from the pressures and the bulk modulus, and isn't included in any value.", "lab_check": "This missed its check. It rests on three loose measurements of Cu's activation energy, with a mark of 25% on average. The last probably includes the energy of solution, and our mean top over the element is 58% under it. We found no value that we could use for amorphous Ta–N, Ta–Si–N, Ti–Si–N, W–N or a carbide. In 32 scored cases in metallic glasses the same barrier was on average 53% off, and too low in all. So these single hops' barriers and rates shouldn't be taken for those of long-range diffusion. No solution energy was checked.", "known_errors": "Sites differ, so in nitrides and carbides a case's mean solution energy has a standard error of about 0.24 eV (34% of its typical size), and its mean barrier one of 0.23 eV (18%). In other hosts those are 0.16 eV (26%) and 0.18 eV (16%). A missed path leaves a barrier too high, and a missed site leaves a solution energy too high and usually its barrier too low. A settling of the glass that no run exposed counts as binding, and leaves a solution energy too low. The later rounds of the search lowered the first round's top by over 0.1 eV in 161 of 791 voids. In 5% of hops the motion across the top is chiefly the host's, so the barrier of the guest's own step may differ. In 15 cases, a search twice as hard from another seed moved 90 solution energies by a mean of 0.24 eV (31% of their mean size): 22 down and 14 up by over 0.1 eV, and at worst by 2.0. It moved 88 barriers by a mean of 0.29 eV (22% of their mean size): 22 down and 24 up by over 0.1 eV, and at worst by 2.5. It moved those 15 cases' mean barriers by a mean of 0.16 eV (12% of their mean size). Going from the one k-point to the mesh moved 1309 barriers of voids and vacancies by a mean of 0.05 eV (5% of their mean size), and a 3×3×3 mesh then moved 16 voids' barriers by a mean of 0.02 eV (1% of their mean size). VASP's r²SCAN, on the same structures, differed from 23 barriers by a mean of 0.005 eV (0.5% of their mean size). The test of a top's order left 13 voids' barriers unchanged, 12 of them in metallic glasses. Three more, in trial cells of nitrides, gave no comparison, as the repeat found a lower start. No larger cell was tried.", "the_host": {"cells": "3 periodic cells with no surface, chosen from four or five for a low energy and no strong Bragg peak, though so small a cell can be partly ordered or demixed. Learned potentials quenched them from the melt (NEP89, under 1 GPa, at about 200 and 600 K/ps; PET-MAD-S 1.6 at about 1000 K/ps), with springs to keep hot anions from pairing. The learned PET-MAD-S 1.6 annealed each briefly and kept whichever of 550 or more local disturbances, swaps of unlike atoms among them, lowered it, and r²SCAN relaxed it to about zero stress. Such a glass can still settle further, and a deposited film can be more porous, less pure or crystalline.", "atoms_in_a_cell": {"N": 20, "W": 80}, "in_r²SCAN_without_spin": {"density_g_cm3": 17.42, "one_cell's_rough_bulk_modulus_GPa": 300, "states_at_the_Fermi_level_per_eV_and_atom": 0.53, "mean_Bader_charges_e": {"N": -1.56, "W": 0.39}}}, "over_the_voids": {"solution_energy_eV": {"count": 6, "mean": {"r²SCAN": 0.26, "PBEsol": 0.13, "RPBE": 0.31}, "r²SCAN's_range": [-1.77, 1.22], "r²SCAN's_standard_error": 0.47, "methods'_agreement_beyond_0.05_eV": {"on_each_member's_sign": {"agree": 6, "disagree": 0}, "on_each_pair's_order": {"agree": 11, "disagree": 2, "too_close_to_tell": 2}}}, "barrier_eV": {"count": 6, "mean": {"r²SCAN": 1.95, "PBEsol": 1.97, "RPBE": 1.78}, "r²SCAN's_range": [0.87, 3.34], "r²SCAN's_standard_error": 0.41, "methods'_agreement_beyond_0.05_eV": {"on_each_member's_sign": {"agree": 6, "disagree": 0}, "on_each_pair's_order": {"agree": 14, "disagree": 0, "too_close_to_tell": 1}}}, "top_over_the_element_eV": {"count": 6, "mean": {"r²SCAN": 2.21, "PBEsol": 2.1, "RPBE": 2.09}, "r²SCAN's_range": [-0.56, 4.55], "r²SCAN's_standard_error": 0.78, "methods'_agreement_beyond_0.05_eV": {"on_each_member's_sign": {"agree": 6, "disagree": 0}, "on_each_pair's_order": {"agree": 15, "disagree": 0}}}}, "voids": [{"cell": 1, "took_the_site_of_a_host_atom": "W", "barrier_eV": {"r²SCAN": 3.34, "PBEsol": 3.63, "RPBE": 3.09}, "end_over_start_eV": {"r²SCAN": 1.96, "PBEsol": 2.15, "RPBE": 1.8}, "log10_of_the_hop's_rate_per_s": {"100 °C": {"r²SCAN": -32.2, "PBEsol": -36.2, "RPBE": -28.9, "spread": 7.3}, "400 °C": {"r²SCAN": -11.8, "PBEsol": -14.1, "RPBE": -10.0, "spread": 4.1}}, "in_r²SCAN": {"start's_distance_from_the_void_Å": 2.2, "at_the_start": {"neighbours": {"N": {"count": 2, "shortest_Å": 2.17, "mean_Å": 2.18}, "W": {"count": 12, "shortest_Å": 2.6, "mean_Å": 3.03}}, "charge_e": 1.14, "volume_Å³": 13.6, "moment_μB": 0.0, "atoms_near": "N 0.49 -1.11 -1.79; N 1.14 0.14 1.87; W 0.89 2.24 -0.96; W 1.78 -2.12 -0.56; W -1.65 2.29 0.63; W -0.76 0.75 2.69; W -1.03 -2.64 0.66; W -1.39 -1.67 -2.12; W 1.29 -1.97 1.99; W 1.70 0.31 -2.56; W -2.63 -0.89 1.49; W 1.23 2.24 1.98; W -1.35 1.48 -2.55; N -2.73 -1.79 -0.49; W -3.21 0.26 -1.02"}, "host_atoms_displaced_over_1_Å_at_the_start": {"W": 1}, "rise_in_the_cell's_pressure_on_insertion_GPa": 2.85, "estimated_change_at_a_relaxed_volume_eV": {"solution_energy": -0.13, "barrier": -0.26}, "at_the_top": {"neighbours": {"N": {"count": 2, "shortest_Å": 2.11, "mean_Å": 2.15}, "W": {"count": 11, "shortest_Å": 2.7, "mean_Å": 3.05}}, "charge_e": 1.01, "volume_Å³": 14.2, "moment_μB": 0.0}, "moving_most_across_the_top": "N, 2.1 Å from the guest", "at_the_end": {"neighbours": {"N": {"count": 2, "shortest_Å": 2.05, "mean_Å": 2.05}, "W": {"count": 13, "shortest_Å": 2.69, "mean_Å": 3.08}}, "charge_e": 1.27, "volume_Å³": 13.1, "moment_μB": 0.0}, "jump_Å": 2.51, "neighbours_left_behind": 5, "other_atoms_that_moved_over_1_Å": ["W 2.6", "W 2.3", "W 2.2", "N 2.2", "W 2.0", "N 1.6"], "band": [[0.0, 0.0], [0.3, 0.75], [0.9, 2.27], [1.2, 2.84], [1.4, 3.21], [1.6, 2.95], [1.6, 2.38], [1.8, 2.73], [2.0, 2.84], [2.4, 2.25], [2.5, 1.98]], "other_bands'_tops_eV": ["3.49 (unfinished)"], "moved_with_spin": false, "rise_in_the_cell's_pressure_from_start_to_top_GPa": 2.19}}, {"cell": 1, "took_the_site_of_a_host_atom": "W", "doubts": ["Some of these results are doubtful; see the notes after them."], "solution_energy_eV": {"PBEsol": 0.77, "RPBE": 0.77}, "barrier_eV": {"RPBE": 2.3}, "top_over_the_element_eV": {"PBEsol": 3.16, "RPBE": 3.06}, "end_over_start_eV": {"PBEsol": 2.46, "RPBE": 2.28}, "log10_of_the_hop's_rate_per_s": {"100 °C": {"r²SCAN": -20.1, "PBEsol": -19.4, "RPBE": -18.1, "spread": 2.0}, "400 °C": {"r²SCAN": -5.1, "PBEsol": -4.7, "RPBE": -4.1, "spread": 1.0}}, "in_r²SCAN": {"start's_distance_from_the_void_Å": 2.5, "at_the_start": {"neighbours": {"N": {"count": 1, "shortest_Å": 2.15, "mean_Å": 2.15}, "W": {"count": 13, "shortest_Å": 2.8, "mean_Å": 3.01}}, "charge_e": 1.03, "volume_Å³": 13.6, "moment_μB": 0.0}, "host_atoms_displaced_over_1_Å_at_the_start": {"W": 2}, "rise_in_the_cell's_pressure_on_insertion_GPa": 3.85, "estimated_change_at_a_relaxed_volume_eV": {"solution_energy": -0.23, "barrier": -0.06}, "at_the_top": {"neighbours": {"N": {"count": 2, "shortest_Å": 2.22, "mean_Å": 2.48}, "W": {"count": 12, "shortest_Å": 2.64, "mean_Å": 3.01}}, "charge_e": 0.8, "volume_Å³": 14.4, "moment_μB": 0.0, "atoms_near": "N 1.12 1.91 0.10; W -2.30 -1.21 -0.48; W -0.10 -1.16 -2.38; W 1.85 -1.85 -0.76; N -1.91 1.60 -1.17; W -0.94 -1.54 2.11; W 0.28 1.83 2.11; W 1.88 1.13 -1.79; W -0.39 2.97 -0.65; W 2.86 1.24 0.78; N -0.47 0.28 3.19; W -0.31 -3.22 -0.13; W -2.58 1.93 0.74; W -1.25 1.09 -2.99; W 1.47 -0.40 3.13"}, "moving_most_across_the_top": "the guest", "at_the_end": {"neighbours": {"N": {"count": 2, "shortest_Å": 2.04, "mean_Å": 2.14}, "W": {"count": 12, "shortest_Å": 2.56, "mean_Å": 3.01}}, "charge_e": 1.05, "volume_Å³": 13.2, "moment_μB": 0.0}, "jump_Å": 2.05, "neighbours_left_behind": 6, "other_atoms_that_moved_over_1_Å": ["W 1.7"], "band": [[0.0, 0.0], [0.2, 0.32], [0.4, 0.83], [0.7, 1.19], [0.9, 1.77], [1.5, 2.36], [1.8, 2.09], [1.8, 2.22], [2.0, 2.21], [2.0, 2.25]], "band's_warnings": ["neb_end_point"], "other_bands'_tops_eV": ["6.79 (unfinished)"], "moved_with_spin": false, "rise_in_the_cell's_pressure_from_start_to_top_GPa": 0.5}, "notes_on_the_results": {"doubts": ["The end lies under 0.05 eV below the top, on the band or in the single points, so the guest may fall straight back."]}}, {"cell": 2, "solution_energy_eV": {"r²SCAN": 0.77, "PBEsol": 1.01, "RPBE": 0.74}, "barrier_eV": {"r²SCAN": 2.66, "PBEsol": 2.62, "RPBE": 2.53}, "top_over_the_element_eV": {"r²SCAN": 3.43, "PBEsol": 3.62, "RPBE": 3.27}, "end_over_start_eV": {"r²SCAN": 1.49, "PBEsol": 1.49, "RPBE": 1.48}, "log10_of_the_hop's_rate_per_s": {"100 °C": {"r²SCAN": -23.1, "PBEsol": -22.4, "RPBE": -21.3, "spread": 1.8}, "400 °C": {"r²SCAN": -6.8, "PBEsol": -6.4, "RPBE": -5.8, "spread": 1.0}}, "host_settled_in_another_run_by_eV": {"r²SCAN": 0.29}, "in_r²SCAN": {"start's_distance_from_the_void_Å": 0.9, "at_the_start": {"neighbours": {"N": {"count": 1, "shortest_Å": 2.23, "mean_Å": 2.23}, "W": {"count": 12, "shortest_Å": 2.54, "mean_Å": 2.92}}, "charge_e": 0.87, "volume_Å³": 13.3, "moment_μB": 0.0, "atoms_near": "N 0.80 0.16 2.08; W 0.75 2.31 -0.75; W -0.89 -1.38 -2.08; W -0.64 -2.57 0.53; W -2.65 -0.74 0.49; W 2.52 0.81 1.10; W 2.01 -0.13 -2.04; W -1.12 -0.19 2.63; W 1.82 -1.71 1.58; W -2.40 1.31 -1.13; W 1.68 -2.52 -0.95; W -1.21 3.02 0.82; W -0.21 1.38 -3.06; N -1.52 1.87 2.53"}, "host_atoms_displaced_over_1_Å_at_the_start": {"N": 3, "W": 3}, "rise_in_the_cell's_pressure_on_insertion_GPa": 4.44, "estimated_change_at_a_relaxed_volume_eV": {"solution_energy": -0.39, "barrier": -0.11}, "at_the_top": {"neighbours": {"N": {"count": 1, "shortest_Å": 2.01, "mean_Å": 2.01}, "W": {"count": 12, "shortest_Å": 2.51, "mean_Å": 3.0}}, "charge_e": 0.89, "volume_Å³": 13.7, "moment_μB": 0.0}, "moving_most_across_the_top": "the guest", "at_the_end": {"neighbours": {"N": {"count": 1, "shortest_Å": 2.15, "mean_Å": 2.15}, "W": {"count": 13, "shortest_Å": 2.56, "mean_Å": 2.96}}, "charge_e": 0.91, "volume_Å³": 13.0, "moment_μB": 0.0}, "jump_Å": 2.4, "neighbours_left_behind": 5, "other_atoms_that_moved_over_1_Å": ["W 2.0", "W 1.6", "W 1.6", "W 1.5"], "band": [[0.0, 0.0], [0.1, 0.33], [0.1, 0.17], [0.1, 1.02], [0.2, 1.45], [0.4, 1.98], [1.0, 1.97], [1.6, 2.77], [1.9, 2.51], [2.2, 2.04], [2.4, 1.68]], "band's_warnings": ["neb_end_point"], "other_bands'_tops_eV": ["3.18", "3.16 (unfinished)", "3.22 (unfinished)", "3.37 (unfinished)", "4.89 (unfinished)", "5.28 (unfinished)"], "moved_with_spin": false, "rise_in_the_cell's_pressure_from_start_to_top_GPa": 0.65}}, {"cell": 2, "barrier_eV": {"r²SCAN": 0.87, "PBEsol": 0.84, "RPBE": 0.72}, "end_over_start_eV": {"r²SCAN": 0.41, "PBEsol": 0.53, "RPBE": 0.38}, "log10_of_the_hop's_rate_per_s": {"100 °C": {"r²SCAN": 1.1, "PBEsol": 1.6, "RPBE": 3.1, "spread": 2.0}, "400 °C": {"r²SCAN": 6.6, "PBEsol": 6.9, "RPBE": 7.7, "spread": 1.1}}, "host_settled_in_another_run_by_eV": {"r²SCAN": 0.21}, "in_r²SCAN": {"start's_distance_from_the_void_Å": 0.5, "at_the_start": {"neighbours": {"N": {"count": 3, "shortest_Å": 2.11, "mean_Å": 2.16}, "W": {"count": 12, "shortest_Å": 2.61, "mean_Å": 3.01}}, "charge_e": 1.15, "volume_Å³": 12.4, "moment_μB": 0.0}, "host_atoms_displaced_over_1_Å_at_the_start": {"W": 1}, "rise_in_the_cell's_pressure_on_insertion_GPa": 3.65, "estimated_change_at_a_relaxed_volume_eV": {"solution_energy": -0.32, "barrier": -0.04}, "at_the_top": {"neighbours": {"N": {"count": 2, "shortest_Å": 2.11, "mean_Å": 2.15}, "W": {"count": 13, "shortest_Å": 2.49, "mean_Å": 3.09}}, "charge_e": 1.11, "volume_Å³": 13.1, "moment_μB": 0.0, "atoms_near": "N -1.36 0.91 -1.32; N 1.64 0.34 -1.43; W 2.41 -0.05 0.63; W -2.46 0.42 0.48; W 0.70 -2.30 0.95; W -0.69 2.77 -0.04; W 0.93 2.06 2.08; W -0.22 -2.63 -1.61; W 0.11 1.77 -2.54; W -1.25 -1.14 2.69; W -2.18 -2.50 0.32; W 2.45 -1.71 -1.49; N -2.12 -2.01 -1.69; W 2.51 2.20 -0.87; W -1.67 -0.47 -3.06"}, "moving_most_across_the_top": "the guest", "at_the_end": {"neighbours": {"N": {"count": 2, "shortest_Å": 2.16, "mean_Å": 2.23}, "W": {"count": 11, "shortest_Å": 2.47, "mean_Å": 3.01}}, "charge_e": 0.92, "volume_Å³": 13.4, "moment_μB": 0.0}, "jump_Å": 2.09, "neighbours_left_behind": 5, "other_atoms_that_moved_over_1_Å": ["N 1.2"], "band": [[0.0, 0.0], [0.6, 0.12], [0.9, 0.48], [1.3, 0.82], [1.8, 0.85], [2.1, 0.77], [2.1, 0.5]], "other_bands'_tops_eV": ["2.90 (unfinished)", "2.97 (unfinished)", "1.13 (unfinished)"], "moved_with_spin": false, "rise_in_the_cell's_pressure_from_start_to_top_GPa": 0.26}}, {"cell": 3, "solution_energy_eV": {"r²SCAN": -1.77, "PBEsol": -1.86, "RPBE": -1.43}, "barrier_eV": {"r²SCAN": 1.21, "PBEsol": 1.22, "RPBE": 1.11}, "top_over_the_element_eV": {"r²SCAN": -0.56, "PBEsol": -0.65, "RPBE": -0.32}, "end_over_start_eV": {"r²SCAN": 1.07, "PBEsol": 1.15, "RPBE": 1.0}, "log10_of_the_hop's_rate_per_s": {"100 °C": {"r²SCAN": -3.4, "PBEsol": -3.5, "RPBE": -2.1, "spread": 1.4}, "400 °C": {"r²SCAN": 4.1, "PBEsol": 4.0, "RPBE": 4.8, "spread": 0.8}}, "host_settled_by_eV": {"r²SCAN": 0.29}, "in_r²SCAN": {"start's_distance_from_the_void_Å": 0.5, "at_the_start": {"neighbours": {"N": {"count": 5, "shortest_Å": 2.08, "mean_Å": 2.2}, "W": {"count": 10, "shortest_Å": 2.81, "mean_Å": 3.02}}, "charge_e": 1.65, "volume_Å³": 11.7, "moment_μB": 0.0}, "host_atoms_displaced_over_1_Å_at_the_start": {"W": 2}, "rise_in_the_cell's_pressure_on_insertion_GPa": 2.13, "estimated_change_at_a_relaxed_volume_eV": {"solution_energy": -0.08, "barrier": -0.01}, "at_the_top": {"neighbours": {"N": {"count": 3, "shortest_Å": 2.1, "mean_Å": 2.16}, "W": {"count": 10, "shortest_Å": 2.65, "mean_Å": 3.05}}, "charge_e": 1.34, "volume_Å³": 13.6, "moment_μB": 0.0, "atoms_near": "N -1.44 1.43 -0.56; N -1.34 -0.52 1.61; N 0.25 -0.29 -2.20; W 2.17 -0.71 -1.35; W 0.18 -1.74 2.12; W -0.32 1.72 -2.29; N -1.45 -2.45 -0.83; W -0.19 1.20 2.73; W -2.50 1.21 1.25; W 1.99 2.16 0.88; W -0.38 3.09 0.19; W 2.25 -0.04 2.32; W 0.10 -3.29 0.00; W -2.74 -2.07 0.80"}, "moving_most_across_the_top": "the guest", "at_the_end": {"neighbours": {"N": {"count": 3, "shortest_Å": 2.15, "mean_Å": 2.23}, "W": {"count": 10, "shortest_Å": 2.75, "mean_Å": 3.05}}, "charge_e": 1.27, "volume_Å³": 14.0, "moment_μB": 0.0}, "jump_Å": 1.81, "neighbours_left_behind": 7, "other_atoms_that_moved_over_1_Å": ["W 1.1"], "band": [[0.0, 0.0], [0.1, 0.08], [0.1, 0.15], [0.3, 0.47], [0.7, 0.95], [1.1, 1.09], [1.4, 1.1], [1.7, 1.04], [1.8, 1.04], [1.8, 1.06], [1.8, 0.95]], "other_bands'_tops_eV": ["2.20", "2.49 (unfinished)", "2.52 (unfinished)", "4.99 (unfinished)"], "moved_with_spin": false, "rise_in_the_cell's_pressure_from_start_to_top_GPa": 0.08}}, {"cell": 3, "barrier_eV": {"r²SCAN": 1.17, "PBEsol": 1.14, "RPBE": 0.93}, "end_over_start_eV": {"r²SCAN": 0.98, "PBEsol": 1.06, "RPBE": 0.8}, "log10_of_the_hop's_rate_per_s": {"100 °C": {"r²SCAN": -2.9, "PBEsol": -2.5, "RPBE": 0.3, "spread": 3.2}, "400 °C": {"r²SCAN": 4.4, "PBEsol": 4.6, "RPBE": 6.2, "spread": 1.8}}, "in_r²SCAN": {"start's_distance_from_the_void_Å": 0.6, "at_the_start": {"neighbours": {"N": {"count": 3, "shortest_Å": 2.16, "mean_Å": 2.22}, "W": {"count": 12, "shortest_Å": 2.58, "mean_Å": 3.0}}, "charge_e": 1.13, "volume_Å³": 12.7, "moment_μB": 0.0}, "host_atoms_displaced_over_1_Å_at_the_start": {"N": 2, "W": 2}, "rise_in_the_cell's_pressure_on_insertion_GPa": 1.41, "estimated_change_at_a_relaxed_volume_eV": {"solution_energy": -0.03, "barrier": -0.1}, "at_the_top": {"neighbours": {"N": {"count": 2, "shortest_Å": 2.08, "mean_Å": 2.08}, "W": {"count": 10, "shortest_Å": 2.56, "mean_Å": 2.98}}, "charge_e": 1.08, "volume_Å³": 14.2, "moment_μB": 0.0}, "moving_most_across_the_top": "W, 2.6 Å from the guest", "at_the_end": {"neighbours": {"N": {"count": 2, "shortest_Å": 2.1, "mean_Å": 2.12}, "W": {"count": 10, "shortest_Å": 2.64, "mean_Å": 2.96}}, "charge_e": 1.19, "volume_Å³": 14.2, "moment_μB": 0.0}, "jump_Å": 2.09, "neighbours_left_behind": 7, "other_atoms_that_moved_over_1_Å": ["W 1.7", "N 1.1"], "band": [[0.0, 0.0], [0.3, 0.96], [1.1, 1.07], [1.5, 1.07], [1.6, 1.13], [1.9, 1.1], [2.1, 0.99]], "other_bands'_tops_eV": ["2.49 (unfinished)", "2.51 (unfinished)", "4.21 (unfinished)", "4.79 (unfinished)"], "moved_with_spin": false, "rise_in_the_cell's_pressure_from_start_to_top_GPa": 1.56}}], "run_times": ["a search for paths on the learned potential PET-MAD-S 1.6 (101 atoms): 3,062 s on 16 vCPUs (Intel Xeon).", "r²SCAN relaxations and elastic bands in our DFT code, for a guest in a void, 19 runs (101 atoms): 11 to 131 s each on one H100.", "searches for saddles and their ends with a learned potential, and not DFT, 8 runs (101 atoms): 21 to 183 s each on one shared H100.", "searches for lower electronic states, and single points in r²SCAN, PBEsol and RPBE, in our DFT code, 7 runs (100 to 101 atoms): 30 to 103 s each on one H100.", "a search for paths on the learned potential PET-MAD-S 1.6, 3 runs (101 atoms): 407 to 3,401 s each on 4 vCPUs (AMD EPYC 9755, Intel Xeon).", "r²SCAN relaxation of an element's crystal in our DFT code (1 atoms): 9 s on 8 vCPUs (AMD EPYC).", "PBEsol relaxation of an element's crystal in our DFT code (1 atoms): 7 s on 8 vCPUs (AMD EPYC).", "RPBE relaxation of an element's crystal in our DFT code (1 atoms): 6 s on 8 vCPUs (AMD EPYC).", "searches for lower electronic states, and single points in r²SCAN, PBEsol and RPBE, in our DFT code, 3 runs (100 atoms): 28 to 32 s each on one H200."]}